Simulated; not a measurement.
{"formula": "Sc5Ir6In", "space_group": "Immm", "property": "Mössbauer parameters", "of": {"nucleus": "193Ir"}, "method": {"name": "r²SCAN", "program": "dft", "known_error": "These runs use's own PAW data, which differ from the ground state's."}, "notes": ["Spin–orbit coupling is left out, which can move the gradients at and beside Ir and In. In our tests it moved some heavy elements' by next to nothing, and Bi's in Bi₂Se₃ by over half."], "caution": "Some of these results are doubtful; see the notes after them.", "values": {"sites": {"Ir1": {"isomer_shift_mm_per_s": 0.34, "quadrupole_splitting_mm_per_s": 0.81, "Vzz_1e21_V_per_m2": 4.86, "asymmetry": 0.71, "Vzz_axis": "along c"}, "Ir2": {"isomer_shift_mm_per_s": 0.65, "quadrupole_splitting_mm_per_s": -0.55, "Vzz_1e21_V_per_m2": -3.56, "asymmetry": 0.06, "Vzz_axis": "along its bonds to In and Sc"}}, "mean_isomer_shift_mm_per_s": 0.55}, "structure": {"cell": {"a": 4.538, "b": 6.426, "c": 13.617}, "sites": [["Sc", "2a", 0, 0, 0], ["Sc", "4i", 0, 0, 0.3372], ["Sc", "4j", 0.5, 0, 0.1681], ["Ir", "4h", 0, 0.2578, 0.5], ["Ir", "8l", 0, 0.2465, 0.1687], ["In", "2d", 0.5, 0, 0.5]], "relaxed_in": "r²SCAN", "starting_structure": "a guess, made by putting other elements into another crystal's structure, and relaxing or resizing it with learned potentials"}, "ground_state": {"method": "r²SCAN", "program": "dft", "energy_above_hull_meV_per_atom": 0, "magnetic_order": "none"}, "notes_on_the_results": {"notes": ["The parameters are for atoms at rest. Velocities are for the γ ray of 73 keV. The splitting has the sign of eQVzz, for the ground level's tabulated quadrupole moment Q of +751 mb (Stone, IAEA, INDC(NDS)-0833, 2021). A site's number counts its element's sites in the structure's order.", "At Ir1, a coarser mesh of k-points changes the quadrupole splitting by 0.04 mm/s.", "By Löwdin's projections in the DFT code, Ir1's d orbitals hold 8.15 electrons, and dxy + dx²−y² − (dxz + dyz)/2 − dz² is +0.01, with z along the axis of Vzz; Ir2's d orbitals hold 8.12 electrons, and dxy + dx²−y² − (dxz + dyz)/2 − dz² is 0.00, with z along the axis of Vzz. These counts move charge from anions to cations, so they compare only between sites with like neighbours, and to about 0.03 electron. A positive imbalance makes Vzz more positive, but uneven p orbitals, which aren't counted, often outweigh it.", "The isomer shift is against Ir metal, from the density at the nucleus by a straight line that is fitted to the measured shifts of 7 sites. So few sites make the known error itself unsure, and five of them are complex ions, which we calculated in salts of our own choice."]}, "run_times": {"this_property": ["r²SCAN single point with electric field gradients (12 atoms, 960 k-points): 80 s on 4 vCPUs (Intel Xeon).", "r²SCAN single point with electric field gradients on a coarser k-mesh as a check (12 atoms, 480 k-points): 46 s on 4 vCPUs (Intel Xeon).", "r²SCAN single point (12 atoms, 480 k-points): 17 s on 16 vCPUs (AMD EPYC).", "Together these used 13 vCPU-minutes."]}}